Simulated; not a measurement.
{"step": "cyclo[CH(CH2CH3)CH2CH2CH2CH2]* → cyclo[C(CH2CH3)CH2CH2CH2CH2]* + H*", "face": "NiAl(100)", "about": "Part of a network of reactions for the thermal atomic layer deposition of NiAl on itself. The slab was cut from the crystal at rev-vdW-DF2's lattice (a = 2.881 Å), and is 8.6 Å thick, with its lowest 57% of atoms held and Al outermost. In rev-vdW-DF2 its surface energy is 26% above that of the lowest face that was tried, (110), at chemical potentials midway between those of the film's equilibria with its two neighbouring solids. In rev-vdW-DF2's tests of this slab with Cl, CO and an adatom, a finer k-mesh than the energies' moved an energy of adsorption by up to 0.02 eV (1.4%), a wider cell (where the site was the same) by 0.007 eV (0.4%), and more held layers by 0.03 eV (1.9%), where the percentages are of those energies' mean size.", "method": "Plane-wave PAW DFT in our DFT code. rev-vdW-DF2 made the structures and vibrations, from starts that learned potentials proposed, and r²SCAN+rVV10, optB88-vdW and RPBE are single points on those structures. optB88-vdW is close kin to rev-vdW-DF2, so their agreement shows little, and RPBE has no dispersion, so it binds large fragments too weakly. A star marks what is adsorbed. Each fragment is alone in its cell on a clean face, where a film that grows is crowded and rough. Energies are electronic, with no zero-point energy unless they say so. The slab is Al48Ni36, with its lowest 48 atoms held, in a cell of 1.00 nm² by 27.5 Å, with a dipole correction. Its k-mesh is 2×2 shifted for structures and 3×3 shifted for energies, which are extrapolated from a Gaussian smearing of 0.2 eV. Each energy had a search for lower electronic states. rev-vdW-DF2's also tested for a magnet, and the other methods have spin only where it found one. Wavenumbers are with the slab held still, so by the reduced mass the stretch of a bond to one of its atoms is too low, by up to about half where that atom is much the lighter. Reactants and products are each at their lowest found, and apart, from runs that aren't among those timed here. Free molecules and solids were relaxed in rev-vdW-DF2 too, in cells and meshes of their own, and each method has one cutoff for them and the slab. Atoms count as bonded within 1.22 times the sum of their covalent radii plus 0.1 Å, and hollows of different stacking aren't told apart.", "search": "The learned potential PET-MAD began 18 scans and 40 guesses with the bonds half made, and refined the lowest, which it also tried at 24 other places. Another learned potential climbed from 32 copies of the lowest tops. DFT tried 4 of the lowest paths, and a lower one may exist. Moves between sites and conformers are taken to be faster than the step. One calculator jumped between all these structures, which is the likely cause of any warning on its trajectory's energy.", "known_errors": ["Against 15 barriers of small molecules on Ru, Rh, Ir and NiAl, derived from measurements (three are those of functionals that match molecular beams, one of them RPBE), the mean absolute error was 0.41 eV (46% of the mean size) in rev-vdW-DF2, 0.50 (55%) in r²SCAN+rVV10, 0.35 (39%) in optB88-vdW and 0.16 (18%) in RPBE. On average rev-vdW-DF2 put the 7 from the gas 0.56 eV (77%) too low, the 5 splittings on the surface 0.29 eV (31%) too low and the 3 recombinations 0.28 eV (22%) too high. In rev-vdW-DF2, 29 differences between them of over 0.2 eV (0.87 on average) were 58% off, and 86% had the right sign. So rev-vdW-DF2 missed our pass mark (0.2 eV and 25%, with differences under 50% off and 85% right in sign). RPBE met it. Trends between faces are barely tested. No measured case had a halogen, a precursor or a large ligand, or was on Mo or a silicide.", "A random 162 steps were searched again on PET-MAD alone, about three times as hard and from another seed. In rev-vdW-DF2 its top was over 0.1 eV lower (about 14% of a typical barrier) in 24, and that much higher in 11. Only 10 of the lower ones were converged saddles that lead to the products, and those were at most 0.5 eV lower.", "As a test of the program alone, VASP made r²SCAN+rVV10 single points on the same structures for 1099 steps of smaller fragments without spin. Its barriers differed from our DFT code's by a mean 0.004 eV (0.6% of their mean size), and by at most 0.03."], "outcome": "The top is a saddle that was converged on DFT's forces, with a negative curvature along its mode. DFT relaxations from its two sides gave the structures before and after it. Those could stop at 0.05 eV/Å, so either may be a shelf and no true minimum.", "top_above_the_reactants_eV": {"rev-vdW-DF2": 1.13, "r²SCAN+rVV10": 1.22, "optB88-vdW": 1.13, "RPBE": 1.28, "range": "0.15 eV, 13% of their mean size (0.09 eV without RPBE)"}, "top_above_the_free_molecule_eV": {"rev-vdW-DF2": 0.58, "r²SCAN+rVV10": 0.69, "optB88-vdW": 0.47, "RPBE": 1.52, "range": "1.05 eV, 129% of their mean size (0.22 eV without RPBE)", "signs": "agree"}, "reaction_energy_eV": {"rev-vdW-DF2": -0.37, "r²SCAN+rVV10": -0.43, "optB88-vdW": -0.4, "RPBE": -0.01, "range": "0.42 eV, 139% of their mean size (0.06 eV without RPBE)", "signs": "too near zero to tell"}, "rates": {"about": "By transition-state theory, at kT/h over the highest in free energy of the top and the two sides, with no tunnelling, diffusion or count of equivalent paths. Where two fragments meet, a constant is per site, and is to be multiplied by both coverages. The adsorbate's atoms vibrate harmonically on a rigid slab, with imaginary modes and those under 50 cm⁻¹ raised to that, which understates the entropy of what is loosely bound.", "°C": [200, 300, 400], "forward": {"rev-vdW-DF2_zero_point_change_to_the_top_eV": -0.25, "rev-vdW-DF2_prefactor_over_the_top_at_300_°C_per_s": "6.1e+11", "log10_rate_constant_per_s": {"rev-vdW-DF2": [2.3, 4.0, 5.2], "r²SCAN+rVV10": [1.4, 3.2, 4.6], "optB88-vdW": [2.4, 4.1, 5.3], "RPBE": [0.7, 2.7, 4.1], "range": [1.7, 1.4, 1.2], "range_without_RPBE": [1.0, 0.9, 0.7]}}, "backward": {"rev-vdW-DF2_zero_point_change_to_the_top_eV": -0.09, "rev-vdW-DF2_prefactor_over_the_top_at_300_°C_per_s": "1.2e+13", "log10_rate_constant_per_s": {"rev-vdW-DF2": [-2.0, 0.7, 2.6], "r²SCAN+rVV10": [-3.6, -0.7, 1.4], "optB88-vdW": [-2.3, 0.4, 2.3], "RPBE": [0.2, 2.5, 4.1], "range": [3.8, 3.2, 2.7], "range_without_RPBE": [1.6, 1.4, 1.2]}}, "from_the_gas": {"about": "Of an ideal gas that is trapped at every collision, and then either leaves or takes this step, on 15 sites a nm².", "collisions_per_site_and_s_at_10_Pa": [8100.0, 7400.0, 6800.0], "log10_chance_per_collision": {"rev-vdW-DF2": [-8.6, -7.8, -7.2], "r²SCAN+rVV10": [-9.7, -8.7, -8.0], "optB88-vdW": [-7.4, -6.8, -6.4], "RPBE": [-18.6, -16.1, -14.3], "range": [11.2, 9.3, 7.9], "range_without_RPBE": [2.3, 1.9, 1.6]}}}, "in_rev-vdW-DF2": {"apart": {"cyclo[CH(CH2CH3)CH2CH2CH2CH2]*": "no bond to the slab", "cyclo[C(CH2CH3)CH2CH2CH2CH2]*": "C to 1 Al", "H*": "H to 1 Al"}, "along_the_path": {"before": {"eV_against_the_top_on_the_structures_mesh": -1.15, "parting_C8–H9_Å": 1.13, "bonded": "no bond to the slab"}, "top": {"eV_against_the_top_on_the_structures_mesh": 0.0, "parting_C8–H9_Å": 2.2, "bonded": "H to 1 Al (×2)"}, "after": {"eV_against_the_top_on_the_structures_mesh": -0.77, "parting_C8–H9_Å": 4.65, "bonded": "H to 1 Al (×2)"}}, "at_the_top": {"bonds_to_the_slab_Å": {"H9–Al(s)": [1.63], "H12–Al(s)": [2.03]}, "own_bonds_Å": {"C1–C5": 1.53, "C5–C8": 1.48, "C8–C10": 1.44, "C10–H12": 1.22, "C10–C13": 1.53, "C13–C16": 1.54, "C8–C19": 1.5, "C16–C19": 1.54}, "bader_charge_e": -0.74, "bader_charges_e": {"C1": 0.03, "C5": 0.04, "C8": -0.02, "C10": -0.02, "C13": 0.04, "C16": 0.04, "C19": 0.04}, "work_function_eV": {"clean": 4.22, "with_it": 3.55}, "largest_move_of_a_slab_atom_Å": 0.13, "wavenumbers_cm-1": "43i 38 43 73 85 100 130 142 209 235 260 305 410 543 552 562 590 715 717 815 844 865 890 929 937 948 989 1007 1032 1056 1096 1123 1131 1194 1201 1221 1232 1258 1275 1294 1315 1361 1363 1389 1405 1423 1433 1442 1449 1606 1718 2780 2827 2846 2897 2909 2933 2948 2950 2966 2998 3001 3008", "structure_Å": "C1 0.00 0.00 3.93; H2 -0.80 0.75 3.91; H3 0.72 0.26 3.13; H4 0.52 0.08 4.89; C5 -0.56 -1.40 3.70; H6 -1.14 -1.43 2.75; H7 -1.33 -1.63 4.48; C8 0.43 -2.50 3.67; H9 1.25 -1.79 1.75; C10 0.09 -3.84 3.25; H11 -0.93 -4.17 3.47; H12 0.05 -3.87 2.03; C13 1.24 -4.75 3.69; H14 1.01 -5.19 4.68; H15 1.41 -5.58 2.99; C16 2.44 -3.79 3.79; H17 3.23 -4.15 4.47; H18 2.89 -3.66 2.79; C19 1.82 -2.45 4.23; H20 1.75 -2.40 5.34; H21 2.40 -1.57 3.92; Al(s) 1.39 -1.71 0.13; Al(s) -0.19 -4.12 0.03"}}, "notes": ["Past the top further bonds part, to give cyclo[C(CH2CH3)CH2CH2CH2CH]* + 2 H*, so the path doesn't end at the equation's products, and any backward rate follows only from detailed balance.", "In RPBE the reactant lies above the free molecule at this structure, so that method's rates here mean little.", "No barrier was sought between the gas and its adsorbed state."], "run_times": ["a search for a fragment's poses with the learned potential PET-MAD (105 atoms): 654 s on 16 vCPUs (AMD EPYC).", "a search for a step's saddles with the learned potential PET-MAD (105 atoms): 2,522 s on 16 vCPUs (AMD EPYC).", "rev-vdW-DF2 search for a saddle and its ends in our DFT code, with the learned potential PET-MAD choosing the steps, 2 runs (105 atoms): 791 to 1,992 s each on 16 vCPUs (AMD EPYC, Intel Xeon).", "rev-vdW-DF2 relaxation of a slab in our DFT code (84 atoms): 53 s on 16 vCPUs (Intel Xeon).", "rev-vdW-DF2 single point on a slab in our DFT code, with a search for lower electronic states, 3 runs (84 to 105 atoms): 37 to 338 s each on 16 vCPUs (AMD EPYC, Intel Xeon).", "r²SCAN+rVV10 single point on a slab in our DFT code, with a search for lower electronic states, 2 runs (84 to 105 atoms): 130 to 160 s each on 16 vCPUs (AMD EPYC).", "optB88-vdW single point on a slab in our DFT code, with a search for lower electronic states, 2 runs (84 to 105 atoms): 73 to 97 s each on 16 vCPUs (Intel Xeon).", "RPBE single point on a slab in our DFT code, with a search for lower electronic states, 2 runs (84 to 105 atoms): 44 to 117 s each on 16 vCPUs (Intel Xeon).", "searches for saddles and their ends with a learned potential, and not DFT (105 atoms): 11 s on one shared H100.", "rev-vdW-DF2 force constants of an adsorbate by finite differences in our DFT code, 4 runs (105 atoms): 412 to 1,517 s each on 16 vCPUs (AMD EPYC, Intel Xeon)."]}